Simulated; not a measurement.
{"formula": "Ba3MgIn3", "space_group": "C2/m", "property": "plasma frequency and Fermi velocity", "method": {"name": "r²SCAN", "program": "The DFT code and BoltzTraP2 26.3.1", "known_error": "In our tests on 28 metals, its plasma frequencies missed the measured ones by 13% in the median and were mostly too high, most of all in the magnets Fe and FeSn, at 1.7 and 2.6 times the measured."}, "notes": ["BoltzTraP2 interpolated the bands from 2378 irreducible k-points. The sums over the Fermi surface are at 300 K, without spin–orbit coupling. The plasma frequency is Drude's, unscreened. All electrons are taken to have one mean free path λ, which isn't calculated. Correlations that make electrons heavier are left out."], "values": {"plasma_frequency_eV": 1.85, "rms_fermi_velocity_1e5_m_per_s": 2.29, "resistivity_times_mean_free_path_1e-16_ohm_m2": 36.5, "lowest_plasma_frequency_eV": 1.59, "highest_plasma_frequency_eV": 2.24, "resistivity_times_mean_free_path_along_best_axis_1e-16_ohm_m2": 24.7, "resistivity_times_mean_free_path_along_worst_axis_1e-16_ohm_m2": 48.3}, "structure": {"cell": {"a": 12.359, "b": 5.346, "c": 17.135, "beta": 109.38}, "sites": [["Ba", "4i", 0.0239, 0, 0.2671], ["Ba", "4i", 0.1817, 0, 0.575], ["Ba", "4i", 0.3427, 0, 0.8824], ["Mg", "4i", 0.34, 0, 0.0954], ["In", "4i", 0.0883, 0, 0.9598], ["In", "4i", 0.3221, 0, 0.2683], ["In", "4i", 0.4805, 0, 0.5803]], "relaxed_in": "r²SCAN", "starting_structure": "a calculated one from the Alexandria database"}, "ground_state": {"method": "r²SCAN", "program": "dft", "energy_above_hull_meV_per_atom": 41, "magnetic_order": "none"}, "notes_on_the_results": {"notes": ["The plasma frequency is 2.24 eV along b, 1.64 at 6° from the normal to the ab plane and 1.59 at 6° from a, with a root mean square of 1.85. On their own k-mesh, these sums have 0.95 states per eV and atom at the Fermi level.", "The resistivity times λ is 24.7 × 10⁻¹⁶ Ω m² along b, 47.7 at 5° from [10−1] and 48.3 at 15° from [101], with a harmonic mean of 36.5."]}, "run_times": {"this_property": ["r²SCAN single point with band energies, 11 runs (14 atoms, 120 k-points): from 20 s (bands at 43 k-points) to 79 s (bands at 908 k-points) on 16 vCPUs (AMD EPYC), summing to 11 min.", "BoltzTraP2, band interpolation and Boltzmann transport, 5 runs (14 atoms, 8 bands): from 3 s (43 irreducible k-points) to 33 s (2,378 irreducible k-points) on 4 vCPUs (Intel Xeon), summing to 51 s.", "Together these used 2.9 vCPU-hours."]}}